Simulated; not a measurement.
{"subject": "Diffusion of one Ir adatom on Rh(111) under 1.5% of biaxial tension", "series": ["Adatoms on Rh(111) under 1.5% of biaxial tension, in which the adatom changes", "Ir adatoms on Rh(111), under strain, in which the biaxial strain changes"], "substrate": "The cell has Rh₆₄ and one adatom, in 10.85 × 10.85 Å at 60°, and is 22.1 Å high. It was cut from the fcc crystal (a = 3.780 Å in PBEsol), with close-packed rows along x, and its lowest 32 atoms are held. The clean slab was relaxed in each semilocal method, also from one random shake, which found nothing lower by over 0.02 eV. No other reconstruction was tried, whatever the real face does.", "method": {"PBEsol": "Plane-wave PAW in the DFT code, with a cutoff of 420 eV (the middle of a smooth one), 3 × 3 k-points centred on Γ, Gaussian smearing of 0.15 eV extrapolated to zero, and a dipole correction. Spin is collinear, with a free moment. Each site and saddle is converged to 0.03 eV/Å on DFT's own forces, and each saddle's DFT curvature along its path is negative or nearly zero, unless a doubt says otherwise. Forces had an SCF tolerance of 1e-6 eV an atom, which is looser than the default. Each energy had the default, and the program's search for lower electronic states. In a magnetic slab that search keeps the order of the slab's moments.", "r²SCAN+rVV10": "Converged in the same way at its own lattice constant (+0.2%), with a cutoff of 570 eV. Its points began at PBEsol's, and it had no search of its own for other sites or paths.", "RPBE": "Converged in the same way at its own lattice constant (+1.9%), with a cutoff of 420 eV. Its points began at PBEsol's, and it had no search of its own for other sites or paths.", "search": "The learned potential PET-MAD-S v1.6.0, corrected to this case's 9 PBEsol points, proposed the structures. From 6 unlike places it found 2 sites and traced 2 paths between sites, and 4 exchanges with one surface atom, of which DFT followed the lowest if it came within about 0.6 eV of the hops. Every energy here is DFT's, but which sites a saddle joins, and the stability of each point in other directions, rest on that corrected potential. An exchange that DFT didn't follow can still end far below the adatom's lowest site.", "left_out": "The energies have no zero-point or thermal part, and no spin–orbit coupling. The cell is neutral, and the surface has no defects but those named."}, "known_errors": ["No measurement on a strained, capped, alloyed or partly covered metal was compared. Against 87 measured barriers on flat faces, mostly of metals, r²SCAN+rVV10's median error is 26% (0.08 eV), more often too high than too low, which misses our mark of 20%. Between cases that share an adatom or a substrate and differ by over 0.1 eV, it has the right order in 169 of 186 pairs, with a mean error of 47% of the mean difference. The measurements have errors too, and those of different laboratories sometimes differ severalfold. On the 67 that all three have, the median errors are 25% in r²SCAN+rVV10, 26% in PBEsol and 19% in RPBE.", "Against 26 measured adsorption energies of metal atoms, nearly all on metals, r²SCAN+rVV10's median error is 26% (0.53 eV; always guessing the measured median gives 15%), and it binds too strongly in 21. That misses our mark of 10%.", "A harder search from other starts, begun on another potential, was made for 24 random cases of this sort. It changed none of 31 barriers by over 0.03 eV, and 2 more had a value in only one of the searches. Rearranged structures are only met by chance, and it met one over 0.1 eV below the usual search's lowest in 1 of those cases. In one its lowest site was 1.6 eV (20%) higher.", "In 15 random cases on flat metals, two more layers with a finer k-mesh and more vacuum changed barriers by a mean of 0.01 eV (2% of their mean size) and at most 0.03 eV, and adsorption energies by a mean of 0.04 eV (1% or less of their mean size) and at most 0.14 eV. In 1 case the larger cell gave no barrier. In one more the two cells' lowest sites were unlike structures, 2.8 eV apart.", "In 11 random cases on flat metals, a wider cell changed barriers by a mean of 0.01 eV (3% of their mean size) and at most 0.07 eV, and adsorption energies by a mean of 0.04 eV (1% of their mean size) and at most 0.11 eV. In one more the two cells' lowest sites were unlike structures, 1.1 eV apart."], "meanings": "An adsorption energy is from the clean slab and the free atom, and is negative where the atom binds. A barrier for hopping is the highest saddle on the lowest route that was found from the adatom's lowest site to a copy of it, less that site's energy. A structure counts as rearranged, and not as a site, if an atom of the slab has left its place, or if the adatom lies over 2 Å below where it would touch the slab from above (by covalent radii).", "doubts": ["Some of these results are doubtful; see the notes after them."], "energies_eV": {"barrier for hopping, in the easiest direction": {"PBEsol": 0.32, "r²SCAN+rVV10": 0.228, "RPBE": 0.26}, "adsorption energy": {"PBEsol": -6.035, "r²SCAN+rVV10": -5.272, "RPBE": -4.569}}, "agreement_between_methods": ["The barrier for hopping spans 0.092 eV among these 3 methods, or 34% of their mean size.", "The adsorption energy spans 1.466 eV among these 3 methods, or 28% of their mean size.", "They agree on the sign of each energy that more than one of them gives."], "rates_per_second": {"about": "At 25, 100, 250 and 400 °C, for crossing one copy of that saddle from the site that its barrier counts from, by transition-state theory with no tunnelling or recrossing. Every method takes PBEsol's prefactors, which treat the adatom alone, on a held slab, as a quantum harmonic oscillator. The prefactors haven't been checked against measurements, and an error of 0.1 eV in a barrier changes a rate 49-fold at 25 °C and 5.6-fold at 400 °C.", "hopping, in the easiest direction": {"prefactor": "2.7e12, 2.7e12, 2.7e12, 2.7e12 (from vibrations of 3.0, 3.0 and 4.4 THz at the site, and 3.3 and 4.6 THz across the saddle)", "PBEsol": "1.0e7, 1.3e8, 2.2e9, 1.1e10", "r²SCAN+rVV10": "3.7e8, 2.2e9, 1.7e10, 5.2e10", "RPBE": "1.1e8, 8.2e8, 8.3e9, 3.0e10", "fastest_over_slowest": "36, 17, 7.7, 4.9"}}, "routes_in_PBEsol": {"barrier for hopping, in the easiest direction": "Routes of this height span the whole plane. On the corrected potential one of them has 2 moves, of 1.6 and 1.6 Å, and advances by (1.4, 2.4) Å."}, "sites_and_saddles_in_PBEsol": {"lowest site": {"place": "an hcp hollow (above an atom of the second layer)", "nearest_neighbours_A": "3 Rh at 2.38", "height_over_the_clean_slab's_outermost_atom_A": 1.63, "most_displaced_atom_of_the_slab": "Rh, by 0.22 Å", "adatom's_Bader_charge_e": -0.12, "adatom's_Hirshfeld_moment_muB": 0.0, "change_in_the_work_function_eV": -0.24, "atoms_around_the_adatom_A": "Ir 0.00 0.00 0.00; Rh 0.00 -1.78 -1.58; Rh -1.54 0.89 -1.58; Rh 1.54 0.89 -1.58; Rh -2.72 -1.57 -1.62; Rh 2.72 -1.57 -1.62; Rh 0.00 3.14 -1.62; Rh 0.00 0.00 -3.70"}, "saddle of the hop": {"energy_over_the_lowest_site_eV": 0.32, "place": "a bridge", "nearest_neighbours_A": "2 Rh at 2.36, 1 Rh at 2.77", "height_over_the_clean_slab's_outermost_atom_A": 1.79, "most_displaced_atom_of_the_slab": "Rh, by 0.20 Å", "adatom's_Bader_charge_e": -0.13, "adatom's_Hirshfeld_moment_muB": 0.52, "cell's_moment_muB": 0.9, "change_in_the_work_function_eV": -0.28, "adatom's_rough_share_of_the_motion_along_the_path": 0.91, "atoms_around_the_adatom_A": "Ir 0.00 0.00 0.00; Rh 0.83 -1.31 -1.78; Rh -0.72 1.37 -1.78; Rh -1.89 -1.09 -1.70; Rh 2.05 1.19 -1.72; Rh -3.36 1.24 -1.79; Rh -0.61 -3.53 -1.79; Rh 0.75 0.43 -3.91; Rh 0.76 3.60 -1.79; Rh 3.50 -1.14 -1.79"}, "other site 1": {"energy_over_the_lowest_site_eV": 0.156, "place": "an fcc hollow (above no atom of the second layer)", "nearest_neighbours_A": "3 Rh at 2.40", "height_over_the_clean_slab's_outermost_atom_A": 1.78, "most_displaced_atom_of_the_slab": "Rh, by 0.16 Å", "adatom's_Bader_charge_e": -0.12, "adatom's_Hirshfeld_moment_muB": 0.39, "cell's_moment_muB": 0.83, "change_in_the_work_function_eV": -0.28, "atoms_around_the_adatom_A": "Ir 0.00 0.00 0.00; Rh 0.00 1.70 -1.70; Rh 1.48 -0.85 -1.70; Rh -1.48 -0.85 -1.70; Rh 2.73 1.58 -1.77; Rh -2.74 1.58 -1.77; Rh 0.00 -3.16 -1.77; Rh 1.35 0.78 -3.89; Rh -1.35 0.78 -3.89; Rh 0.00 -1.56 -3.89"}}, "clean_surface": {"work_function_eV": {"PBEsol": 5.25, "r²SCAN+rVV10": 5.15, "RPBE": 4.92}, "top_layer's_d_band_centre_from_the_Fermi_level_eV": {"PBEsol": {"Rh": -1.77}}, "largest_Hirshfeld_moment_of_an_atom_muB": {"PBEsol": 0.0, "r²SCAN+rVV10": 0.61, "RPBE": 0.0}}, "free_atom": {"moment_muB": {"PBEsol": 3.0, "r²SCAN+rVV10": 3.0, "RPBE": 3.0}}, "notes_on_the_results": {"doubts": ["The methods give the adatom unlike spins at its lowest site, with 0.0 μB in PBEsol, 1.4 μB in r²SCAN+rVV10 and 0.6 μB in RPBE.", "The clean slab is magnetic in r²SCAN+rVV10 (up to 0.61 μB on an atom), but not in PBEsol and RPBE. That magnetism may be an error of the functional, which its values then carry."]}, "run_times": ["r²SCAN+rVV10 relaxation of a bulk metal in the DFT code (1 atoms): 9 s on 8 vCPUs (AMD EPYC).", "r²SCAN+rVV10 relaxation of a clean slab (64 atoms): 1,048 s on 16 vCPUs (AMD EPYC).", "PBEsol relaxation of a bulk metal in the DFT code (1 atoms): 8 s on 8 vCPUs (AMD EPYC).", "PBEsol relaxation of a clean slab, 2 runs (64 atoms): 45 to 231 s each on 16 vCPUs (AMD EPYC).", "search for sites and paths on the learned potential PET-MAD-S v1.6.0 (65 atoms): 240 s on 8 vCPUs (AMD EPYC).", "PBEsol single points that steer the search in the DFT code, 2 runs (65 atoms): 136 to 246 s each on 16 vCPUs (AMD EPYC 9R45, Intel Xeon 6975P-C).", "search for sites and paths on the learned potential PET-MAD-S v1.6.0, corrected to the DFT points so far, 2 runs (65 atoms): 198 to 216 s each on 8 vCPUs (AMD EPYC).", "PBEsol points that settle a minimum, and its search for lower states, in the DFT code, 2 runs (65 atoms): 168 to 869 s each on 16 vCPUs (AMD EPYC 9R45, Intel Xeon).", "PBEsol points that settle a saddle, and its search for lower states, in the DFT code (65 atoms): 1,024 s on 16 vCPUs (Intel Xeon 6975P-C).", "PBEsol single point of a clean slab, with the search for lower states, in the DFT code (64 atoms): 349 s on 16 vCPUs (AMD EPYC).", "PBEsol states of a free atom in the DFT code (1 atoms): 30 s on 8 vCPUs (AMD EPYC).", "PBEsol single points for the adatom's vibrations in the DFT code, 2 runs (65 atoms): 301 to 834 s each on 16 vCPUs (AMD EPYC 9755, Intel Xeon 6975P-C).", "r²SCAN+rVV10 single point of a clean slab, with the search for lower states, in the DFT code (64 atoms): 1,488 s on 16 vCPUs (Intel Xeon).", "r²SCAN+rVV10 states of a free atom in the DFT code (1 atoms): 242 s on 8 vCPUs (AMD EPYC).", "r²SCAN+rVV10 points that settle a minimum, and its search for lower states, in the DFT code, 2 runs (65 atoms): 1,034 to 1,517 s each on 16 vCPUs (AMD EPYC, Intel Xeon).", "r²SCAN+rVV10 points that settle a saddle, and its search for lower states, in the DFT code (65 atoms): 1,587 s on 16 vCPUs (Intel Xeon).", "RPBE relaxation of a bulk metal in the DFT code (1 atoms): 8 s on 8 vCPUs (AMD EPYC).", "RPBE relaxation of a clean slab, 2 runs (64 atoms): 99 to 370 s each on 16 vCPUs (AMD EPYC, Intel Xeon).", "RPBE single point of a clean slab, with the search for lower states, in the DFT code (64 atoms): 243 s on 16 vCPUs (AMD EPYC).", "RPBE states of a free atom in the DFT code (1 atoms): 49 s on 8 vCPUs (AMD EPYC).", "RPBE points that settle a minimum, and its search for lower states, in the DFT code, 2 runs (65 atoms): 351 to 519 s each on 16 vCPUs (AMD EPYC, Intel Xeon).", "RPBE points that settle a saddle, and its search for lower states, in the DFT code (65 atoms): 423 s on 16 vCPUs (Intel Xeon)."]}